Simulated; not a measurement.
{"formula": "V6ReOs", "space_group": "P4/mmm", "property": "orbital make-up of the electronic states", "method": {"name": "r²SCAN, with Löwdin's projections of the states", "program": "our DFT code", "known_error": "In our tests on 61 crystals, our DFT code and VASP agreed within 0.05 eV on a centre and 1 point on a share nine times in ten, but another choice of orbitals often changes a share by 10 to 60% of itself, and typically moves a centre by 0.1 eV, or by 0.3 for an early metal's d and 0.7 for a metal's p."}, "notes": ["Our DFT code projects the states on free atoms' orbitals, made orthogonal by Löwdin's method, and our own script averages over energy, so counts and shares are approximate.", "A shell's centre is the mean energy of the middle 80% of its filled states, over all its element's atoms, and its marks are the means around their 10% and 90% points. Its count includes its share of the bonds, so a formally empty shell has one too.", "Energies are from the Fermi level, and states are counted down to −12 eV, or −17 for V 3d. A shell may have gaps between its marks, so its centre is a mean and needn't be a level. Weight in a distant band can pull a mark far out, and the centre too.", "Densities of states are of both spins, and are converged to about 5%, except beside narrow peaks and in dips. Those at the Fermi level are averaged over about 0.1 eV, so beside a steep edge they take in its tail.", "The rest of the states lies in shells that aren't named, such as most elements' outer s, or in no orbital, as between the atoms. Most metals' empty p shells aren't projected on, so their neighbours' counts and shares take in part of that weight.", "These states are calculated without spin–orbit coupling, which would split Os 5d and Re 5d."], "values": {"filled_shells": {"V 3d": {"electrons_per_atom": 4.0, "centre_eV": -1.66, "lower_mark_eV": -3.9, "upper_mark_eV": -0.3}, "Re 5d": {"electrons_per_atom": 6.0, "centre_eV": -2.77, "lower_mark_eV": -4.1, "upper_mark_eV": -1.2}, "Os 5d": {"electrons_per_atom": 6.9, "centre_eV": -3.31, "lower_mark_eV": -4.4, "upper_mark_eV": -1.7}}, "states_at_the_fermi_level_per_eV_per_atom": 0.65, "mean_states_per_eV_per_atom_in_ranges_from_the_fermi_level": {"−1.5 to 0 eV": 1.38, "−0.3 to 0 eV": 1.02, "0 to 0.3 eV": 0.5, "0 to 1.5 eV": 0.64}, "shares_at_the_fermi_level_percent": {"V 3d": 74, "Re 5d": 5, "Os 5d": 4, "the rest": 17}, "states_at_the_fermi_level_per_eV_per_atom_of_its_element": {"V 3d": 0.64, "Re 5d": 0.26, "Os 5d": 0.23}}, "structure": {"cell": {"a": 4.225, "c": 5.981}, "sites": [["V", "1a", 0, 0, 0], ["V", "1d", 0.5, 0.5, 0.5], ["V", "4i", 0, 0.5, 0.2496], ["Re", "1b", 0, 0, 0.5], ["Os", "1c", 0.5, 0.5, 0]], "relaxed_in": "r²SCAN", "starting_structure": "a calculated one from the Open Quantum Materials Database"}, "ground_state": {"method": "r²SCAN", "program": "our DFT code", "energy_above_hull_meV_per_atom": 5, "magnetic_order": "none"}, "notes_on_the_results": {"notes": ["Within 1.5 eV of the Fermi level the density of states, per eV and atom and averaged over about 0.1 eV, is highest (1.84) at −0.95 eV. It stays above half of that from −1.23 to −0.08 eV. Within 1.5 eV of the Fermi level it is lowest (0.39) at +0.35 eV."]}, "run_times": {"this_property": ["Our DFT code, r²SCAN single point with density of states (8 atoms, 486 k-points, 2,816-point k-mesh for the density of states): 12 s on 16 vCPUs (Intel Xeon)."]}}